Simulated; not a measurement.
{"formula": "Ce2NiSiI2", "space_group": "P3m1", "property": "magnetic ground state among collinear orders", "method": {"name": "r²SCAN+rVV10", "program": "dft", "known_error": "On compounds of Ce, Yb and the actinides in our tests, it told rightly whether a magnet has a net moment or is an antiferromagnet in 29 of 41, and gave moments to 30 of 43 that have no magnetic order. Its competing phases and elements may have used any of our builds. Put on one zero, their energies agreed within 0.13 meV per atom in nine of ten, but about one magnetic run in fifty ended in another state."}, "notes": ["The moments are spins alone, and a site's is that within a sphere whose radius is about 0.4 of its atom's shortest bond.", "A label such as Ce1 counts that element's sites, in the structure's order.", "The values with spin–orbit coupling rest on a further run, with no atom moved and the spins started along c. All the others leave it out. A small change in Ce's spin doesn't show that the coupling matters little.", "r²SCAN leaves the 4f electron of trivalent Ce at the Fermi level, which can make an insulator a metal. A partly filled 4f shell has several states in r²SCAN, and a calculation can end in one that is up to 0.1 eV per atom above the lowest.", "The ground state's two gaps alone don't show whether spin–orbit coupling has inverted the bands.", "Beside the open 4f shell of trivalent Ce, Eu or Yb, the gap in r²SCAN+rVV10 usually opens at the 4f levels, and was 4 to 8 times too narrow in our tests on five oxides.", "The moment on Ce is the spin alone, without the orbital moment, which opposes the spin and is usually larger."], "caution": "Some of these results are doubtful; see the notes after them.", "structure": {"cell": {"a": 4.187, "c": 11.501}, "sites": [["Ce", "1a", 0, 0, 0], ["Ce", "1a", 0, 0, 0.3232], ["Ni", "1b", "1/3", "2/3", 0.1574], ["Si", "1c", "2/3", "1/3", 0.1656], ["I", "1b", "1/3", "2/3", 0.5116], ["I", "1c", "2/3", "1/3", 0.8083]], "relaxed_in": "r²SCAN+rVV10", "starting_structure": "a calculated one from the Open Quantum Materials Database"}, "values": {"magnetic_order": "ferromagnetic", "kind_of_order_is_decided_in_this_method": false, "net_moment_μB_per_formula_unit": 2.0, "magnetisation_T": 0.13, "site_moments_μB": {"Ce1": 1.0, "Ce2": 0.96, "Ni": -0.17}, "with_spin_orbit": {"sizes_of_spin_moments_μB": {"Ce": 0.97, "Ni": 0.17}, "net_spin_moment_μB_per_formula_unit": 1.99}, "without_it_on_the_same_k_points": {"sizes_of_spin_moments_μB": {"Ce": 0.98, "Ni": 0.17}, "net_spin_moment_μB_per_formula_unit": 2.0}, "list_of_orders": [{"order": "spins opposed in none of the Ce1–Ce2 pairs at 3.72 Å, none of the Ce1–Ce1 pairs at 4.19 Å, all of the Ce1–Ce2 pairs at 7.78 Å and all of the Ce1–Ni pairs at 3.02 Å", "energy_meV_per_magnetic_atom": 0.0}, {"order": "parallel spins", "energy_meV_per_magnetic_atom": 0}, {"order": "spins opposed in all of the Ce1–Ce2 pairs at 3.72 Å, 2/3 of the Ce1–Ce1 pairs at 4.19 Å and none of the Ce1–Ce2 pairs at 7.78 Å (no moment on Ni)", "energy_meV_per_magnetic_atom": 4.7}]}, "ground_state": {"method": "r²SCAN+rVV10", "program": "dft", "energy_above_hull_meV_per_atom": 0}, "notes_on_the_results": {"notes": ["By their coarse meshes of k-points, the list's energies can be several meV off.", "The magnetic order is undecided, since the lowest states are too close to rank with confidence. One of them has opposed spins and no net moment, and the values are for another.", "This is the lowest state found from 18 collinear starts. The list's distances and energies, per Ce, are from rougher runs with fewer k-points, on the structure relaxed from parallel spins. With the full k-points, and relaxed only where that promised a gain, the best other state lies within 0.1 meV per Ce of it. The list leaves out further states, from +4.7 up."]}}